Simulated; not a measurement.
{"formula": "NbF5", "space_group": "Pmc2_1", "property": "lattice thermal conductivity", "of": {"temperature_K": 600}, "method": {"name": "the phonons' Boltzmann equation with three-phonon, four-phonon and isotope scattering, and wave-like tunnelling between branches, on forces from r²SCAN+rVV10", "program": "The DFT code, phono3py 4.13 and FourPhonon 1.3, with our own scripts for the force constants", "known_error": "In our tests near 300 K, some in PBEsol, crystals that were too anharmonic for this method or had imaginary modes came out at 0.3 to 4 times the measured value."}, "notes": ["An element's sites are numbered in the order in which the structure lists them.", "Wavevectors q are in the reciprocal axes of the conventional cell.", "The remaining notes are on the crystal's structure and ground state.", "The gap of a halide in r²SCAN+rVV10 is typically 25 to 35% too narrow, by our tests."], "caution": "Some of these results are doubtful; see the notes after them.", "values": {"conductivity_W_per_m_K": null}, "structure": {"cell": {"a": 5.75, "b": 7.323, "c": 9.276}, "sites": [["Nb", "2a", 0, 0.0622, 0], ["Nb", "2b", 0.5, 0.4002, 0.1064], ["F", "2a", 0, 0.0842, 0.6638], ["F", "2a", 0, 0.2871, 0.9076], ["F", "2b", 0.5, 0.3048, 0.9202], ["F", "2b", 0.5, 0.368, 0.3044], ["F", "4c", 0.242, 0.0512, 0.4086], ["F", "4c", 0.2449, 0.2002, 0.1252], ["F", "4c", 0.2646, 0.4322, 0.591]], "relaxed_in": "r²SCAN+rVV10", "starting_structure": "a guess, made by putting other elements into another crystal's structure, and relaxing or resizing it with learned potentials"}, "ground_state": {"method": "r²SCAN+rVV10", "program": "dft", "energy_above_hull_meV_per_atom": 28, "magnetic_order": "none"}, "notes_on_the_results": {"notes": ["The conductivity isn't settled, since at 600 K the calculated widths of its phonons are on average 50.3% of their frequencies, counting none as over 100%, and we trust this perturbation theory only up to 8%. Without four-phonon scattering, whose calculated rates are unsure once they are so high, the mean width would be 20.1%. The fitted force constants give no imaginary phonon.", "Much of the heat would pass by tunnelling between modes, which this method overestimates in a crystal of weakly bound layers, chains or molecules. The solution itself came to 1.33 W/(m K), as a mean over directions. That and the figures below may be far off, and count as no values. In our tests, crystals that were too anharmonic mostly came out at 0.4 to 0.9 times their measured conductivities, but CuI at 4 times. The force constants were fitted to the forces in 70 randomly displaced supercells, with Born charges found by perturbation theory with r²SCAN.", "By direction, the solution came to 1.29 W/(m K) along a, 1.23 along b and 1.46 along c. The lowest isn't settled, since much of it is tunnelling between modes, which this method overestimates across weakly bound layers or chains. The middle principal value, 1.29, may be too high, since 96% of it is tunnelling between modes, which this method overestimates across weakly bound chains or molecules.", "The heat capacity is 2.38 MJ/(m³ K). In displacements as large as classical thermal motion's, the cubic forces are 26% of the harmonic ones. The strongest bonds set that figure, which says little of a loosely held atom. Over all the modes, most of which carry little heat, the phonons' widths are on average 50.3% of their frequencies, and would be 20.1% without four-phonon scattering. Four-phonon collisions make 62% of the scattering of those that carry the heat.", "Half of the heat is carried by phonons below 133 cm⁻¹, and nine tenths below 673, in a spectrum that reaches 765 and whose widest gap runs from 510 to 655. Half is carried by free paths of over 0.09 nm, in modes that hold 6.0% of the heat capacity. Half is carried by phonons that are faster than 1.1 km/s, and half by those that live longer than 0.09 ps. These medians follow whichever modes still carry the heat, so more scattering can raise them.", "By frequency, in steps of 100 cm⁻¹ from zero, the shares of the heat are 45, 21, 10, 1, 11, 0 and 7%, with 5% above 700. By branch, counted from the lowest at each wavevector, the first 6 carry 10, 7, 12, 4, 1 and 0%, and the other 66 together 65%.", "These are the 8 modes with the largest shares of the heat on this mesh of 245 wavevectors, each with its number of equivalent wavevectors, its frequency, speed and lifetime, and their joint share: branch 3 at q = (1/7, 0, 1/5), ×4, 24 cm⁻¹, 2.3 km/s, 0.52 ps, 2.8%; branch 1 at q = (1/7, 1/7, 1/5), ×8, 7 cm⁻¹, 1.1 km/s, 0.76 ps, 1.7%; branch 3 at q = (1/7, 1/7, 2/5), ×8, 26 cm⁻¹, 1.7 km/s, 0.30 ps, 1.2%; branch 2 at q = (0, 1/7, 1/5), ×4, 7 cm⁻¹, 1.3 km/s, 0.71 ps, 1.1%; branch 3 at q = (1/7, 1/7, 0), ×4, 24 cm⁻¹, 2.2 km/s, 0.23 ps, 1.1%; branch 3 at q = (1/7, 0, 2/5), ×4, 25 cm⁻¹, 2.1 km/s, 0.31 ps, 1.1%; branch 3 at q = (1/7, 0, 0), ×2, 22 cm⁻¹, 2.3 km/s, 0.26 ps, 1.0%; branch 3 at q = (0, 0, 1/5), ×2, 13 cm⁻¹, 1.4 km/s, 0.82 ps, 1.0%. The modes nearest Γ also stand for the longer waves that the mesh misses, so their shares, and those of the lowest frequencies, depend on the mesh. The four-phonon rates are sampled at random, so the lifetime and share of a mode that is scattered mostly that way can be far off.", "It would be 7% higher without four-phonon scattering, the same with one isotope of each element, and the same by relaxation times, which treat every collision as resisting the flow. Tunnelling between modes gives 98% of it, or 1.3 W/(m K), which is left out of the shares of the heat above. In grains of 100 nm, whose walls scatter every phonon, it is 1.33 W/(m K), or 100% as much. That includes 1.3 W/(m K) of tunnelling, which was calculated again with the walls' scattering added to the modes' widths. Of the heat in those grains, tunnelling aside, half is carried below 133 cm⁻¹ and nine tenths below 673, and the lowest three branches carry 29%. Tunnelling isn't calculated again for the mean values without four-phonon scattering and with one isotope of each element, but is held at 1.3 W/(m K).", "By the fitted force constants, the lowest optical mode at Γ is 16 cm⁻¹, moving the atoms mostly along a, with 54% of its kinetic energy on F (17% on F6) and 46% on Nb (23% on Nb2 and 22% on Nb1); and the lowest mode of the waves that double the cell, at q = (0, 1/2, 0), is 5 cm⁻¹, moving the atoms mostly along a, with 53% of its kinetic energy on F (12% on F6) and 47% on Nb (25% on Nb1 and 22% on Nb2). Under 40 cm⁻¹ the fit can be off by tens of cm⁻¹, and can hide a weak instability. A mode can be low because its atoms are heavy, so these shares needn't show which atom is held most loosely.", "At 600 K its phonons are strongly damped. Heat then also shifts their frequencies, which is left out, and can change the value by a third or more.", "In its harmonic spectrum, by frozen waves, a mode at Γ or on the zone's boundary is too soft, beside the calculation's noise, to be sure of its frequency or that it's real.", "The remaining notes are on the crystal's structure and ground state.", "The crystal's relaxation began in space group P2_1 with 24 atoms in the primitive cell, and ended within 0.03 Å of the higher symmetry of space group Pmc2_1.", "The crystal lies 28 meV per atom above another structure of this formula, one from the Materials Project in space group C2/m."]}, "run_times": {"this_property": ["Drawing of randomly displaced supercells: 2 s on 4 vCPUs (AMD EPYC).", "r²SCAN+rVV10 single point, 74 runs: from 5 s (72 atoms, 4 k-points) to 66 s (120 atoms, 4 k-points) on 16 vCPUs, summing to 23 min.", "r²SCAN DFPT permittivity and Born charges with their ground state (24 atoms, 24 k-points, further k-points of its own for the field's response): 28 s on 16 vCPUs (Intel Xeon).", "phono3py and FourPhonon, phonon Boltzmann transport with three-phonon scattering and randomly sampled four-phonon processes, after a fit of force constants to given forces (24 atoms, 245 three-phonon q-points): 5.4 min on 16 vCPUs (AMD EPYC).", "Together these used 7.6 vCPU-hours."]}}